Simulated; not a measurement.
{"formula": "AgInAl4Se8", "space_group": "C2", "property": "spin–orbit splittings at the band edges", "method": {"name": "r²SCAN with spin–orbit coupling", "program": "dft", "known_error": "In our tests on 11 semiconductors with no atom heavier than tellurium, r²SCAN's split-off energies were typically 5% under the measured ones (in Carrier and Wei, arXiv:cond-mat/0403409), while its gaps are usually too narrow, and its spin splittings have had only one test against measurement (Sakano et al., arXiv:1205.3005)."}, "notes": ["The bands, and so the gap, were made self-consistent with spin–orbit coupling, with no atom moved.", "The remaining notes are on the crystal's structure and ground state.", "r²SCAN+rVV10 puts Cu's and Ag's filled d levels too high, so such a compound's gap is typically 0.6 to 1.1 eV too narrow, and can close."], "structure": {"cell": {"a": 8.102, "b": 10.757, "c": 8.107, "beta": 90.42}, "sites": [["Ag", "2a", 0, 0, 0], ["In", "2b", 0, 0.5121, 0.5], ["Al", "2a", 0, 0.5201, 0], ["Al", "2b", 0, 0.9911, 0.5], ["Al", "4c", 0.2419, 0.7567, 0.243], ["Se", "4c", -0.0013, 0.3735, 0.7663], ["Se", "4c", 0.0105, 0.863, 0.734], ["Se", "4c", 0.227, 0.1411, 0.4978], ["Se", "4c", 0.2393, 0.6441, 0.9938]], "relaxed_in": "r²SCAN+rVV10", "starting_structure": "a calculated one from the Materials Project"}, "values": {"r²SCAN_gap_without_the_coupling_eV": 1.24, "r²SCAN_gap_with_the_coupling_eV": 1.2, "valence_top_at": "Γ", "conduction_bottom_at": "Γ", "valence_split_off_energy_eV": 0.16, "valence_spin_splitting_meV": 0, "valence_spin_splitting_coefficient_α_eV_Å": 0.06, "conduction_spin_splitting_meV": 0, "conduction_spin_splitting_coefficient_α_eV_Å": 0.13}, "ground_state": {"method": "r²SCAN+rVV10", "program": "dft", "energy_above_hull_meV_per_atom": 1, "magnetic_order": "none"}, "notes_on_the_results": {"notes": ["Without the coupling, the valence edge at Γ has three levels within 162 meV. With it, the second pair of levels there lies 96 meV lower than the first, and the third 247 meV lower. That fits one threefold level which the crystal field has split, with a split-off energy of 162 meV, though the levels' orbitals weren't examined.", "Without the coupling, the conduction edge isn't a threefold level that lies clear of the other bands, so it gets no split-off energy.", "Spins at the valence edge: the band's two branches lie within 1 meV of each other. Near Γ they part by 2αk, with a linear coefficient α of 0.06 eV Å along [0 1 0], under 0.05 along [2 0 1], and next to nothing at right angles to both. The spins keep mostly to one axis, along [0 1 0]. Their component along it makes up 95% of their squared length, with each direction of k weighted by its splitting squared. But the spin–orbit field that splits the branches keeps less to one axis than the spins do, since they follow it more fully along some axes than along others. The field's share, which is the largest α² over the sum of α² along α's three principal axes, is 90%, and counts as the overall share. Rashba's pattern makes up 0% of the spins' squared length, with the same weights.", "Spins at the conduction edge: the band's two branches lie within 1 meV of each other. Near Γ they part by 2αk, with a linear coefficient α of 0.13 eV Å along [0 0 1] and next to nothing across it. The spins keep mostly to one axis, along [1 0 0]. Their component along it makes up 98% of their squared length, with each direction of k weighted by its splitting squared. Rashba's pattern makes up 37% of the spins' squared length, with the same weights."]}, "run_times": {"this_property": ["r²SCAN single point (14 atoms, 30 k-points): 16 s on 4 vCPUs (AMD EPYC).", "r²SCAN single point (14 atoms, 128 k-points): 17 s on 16 vCPUs (AMD EPYC).", "r²SCAN single point with band energies (14 atoms, 30 k-points, bands at 72 k-points): 20 s on 16 vCPUs (AMD EPYC).", "r²SCAN single point with band energies (14 atoms, 30 k-points, bands at 5 k-points): 18 s on 4 vCPUs (AMD EPYC).", "r²SCAN+SOC single point with band energies (14 atoms, 30 k-points, with a search for the band edges over many further k-points): 1.7 min on 16 vCPUs (AMD EPYC).", "Together these used 39 vCPU-minutes."]}}